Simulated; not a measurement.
{"formula": "Na2UO3", "space_group": "C2/m", "property": "magnetic ground state among collinear orders", "method": {"name": "r²SCAN+U (U = 1 eV on uranium)", "program": "dft", "known_error": "On oxides and halides of Ce and uranium we have tested it on only two measured magnets, which are too few to give its error."}, "notes": ["The moments are spins alone, and a site's is that within a sphere whose radius is about 0.4 of its atom's shortest bond.", "A label such as O2 counts that element's sites, in the structure's order.", "The values with spin–orbit coupling rest on a further run, with no atom moved and the spins started along c. All the others leave it out. A small change in an actinide's spin doesn't show that the coupling matters little.", "The moments on uranium are the spins alone, without the orbital moment, which opposes the spin and is usually as large or larger. The real moments on uranium, and their order, may be quite different, or they may vanish.", "In our tests on UO₂, CeO₂ and CeF₃, the gap in r²SCAN+U was about 1 to 3 eV too narrow (against the measured gaps in Chen and Kaltsoyannis, J. Phys. Chem. C 126, 11426, 2022; Lukens et al., Chemical Science, 2023; and Itoh et al., Journal of Luminescence, 2009)."], "caution": "Some of these results are doubtful; see the notes after them.", "structure": {"cell": {"a": 6.077, "b": 10.345, "c": 5.861, "beta": 110.4}, "sites": [["Na", "2a", 0, 0, 0], ["Na", "2d", 0, 0.5, 0.5], ["Na", "4g", 0, 0.3438, 0], ["U", "4h", 0, 0.1672, 0.5], ["O", "4i", 0.2174, 0, 0.725], ["O", "8j", 0.2438, 0.1812, 0.2831]], "relaxed_in": "r²SCAN+U (U = 1 eV on uranium)", "starting_structure": "a calculated one from the Alexandria database"}, "values": {"magnetic_order": "ferromagnetic", "kind_of_order_is_decided_in_this_method": false, "net_moment_μB_per_formula_unit": 2.0, "magnetisation_T": 0.27, "site_moments_μB": {"U": 1.68, "O2": -0.03}, "with_spin_orbit": {"sizes_of_spin_moments_μB": {"U": 1.57}, "net_spin_moment_μB_per_formula_unit": 1.89}, "without_it_on_the_same_k_points": {"sizes_of_spin_moments_μB": {"U": 1.68}, "net_spin_moment_μB_per_formula_unit": 2.0}, "list_of_orders": [{"order": "parallel spins", "energy_meV_per_magnetic_atom": 0}, {"order": "spins opposed in none of the U–U pairs at 3.46 Å, none at 3.49 Å, all at 5.84 Å and all at 5.86 Å", "energy_meV_per_magnetic_atom": 0.1}, {"order": "spins opposed in all of the U–U pairs at 3.46 Å, none at 3.49 Å, none at 5.84 Å and none at 5.86 Å", "energy_meV_per_magnetic_atom": 4.9}, {"order": "spins opposed in half of the U–U pairs at 3.46 Å, 1/4 at 3.49 Å, 1/4 at 5.84 Å and none at 5.86 Å", "energy_meV_per_magnetic_atom": 4.9}]}, "ground_state": {"method": "r²SCAN+U", "program": "dft", "energy_above_hull_meV_per_atom": 14}, "notes_on_the_results": {"notes": ["By their coarse meshes of k-points, the list's energies can be several meV off.", "The magnetic order is undecided, since the lowest states are too close to rank with confidence. One of them has opposed spins and no net moment, and the values are for another.", "This is the lowest state found from 14 collinear starts. The list's distances and energies, per U, are from rougher runs with fewer k-points, on the structure relaxed from parallel spins. With the full k-points, and relaxed only where that promised a gain, the best other state lies 0.1 meV per U higher. The list leaves out further states, from +4.9 up.", "The electrons with a U may settle in several states, and this is the lowest that a search found in this cell. A run that starts from free atoms' orbitals, with high parallel spins, ends instead in another insulating state. That lies 20 meV per atom above the lowest state that a search of the orbitals finds, with both on a starting guess that a learned potential had relaxed and DFT hadn't."]}}